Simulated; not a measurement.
{"formula": "Sr2Cu2O5", "space_group": "Pbam", "property": "surface energy and work function", "of": {"face": "(1 0 0)", "termination": "half a plane of O, with SrO at 1.15 Å beneath it as cut"}, "method": {"name": "r²SCAN on a slab", "program": "dft", "known_error": "In our r²SCAN tests, work functions were 0.2 eV too low on average and up to 0.7 (37 faces of 16 crystals), and five elements' mean surface energies within 21% of measurement; compounds' are untested."}, "notes": ["The surface stress is rough: in our test on one face of a metal, it went from 0.8 to 1.9 N/m with the mesh and the thickness.", "The cut leaves half of one plane on each side, and a face that ends in a whole plane can have very different values.", "The cut breaks 24.8 Sr–O (2.60 to 2.85 Å) and 7.4 Cu–O (1.84 to 2.09 Å) bonds per nm², for the two new faces together.", "The slab is bare and stoichiometric. A learned potential (PET-OMat) chose its cut and starting positions, from which r²SCAN relaxed it. A reconstruction may have been missed, and no other thickness was tried."], "caution": "The crystal's structure or ground state is in some doubt; see the notes after the results.", "structure": {"cell": {"a": 5.481, "b": 10.898, "c": 3.695}, "sites": [["Sr", "4g", 0.2168, 0.1348, 0], ["Cu", "4h", 0.2436, 0.3783, 0.5], ["O", "2b", 0, 0, 0.5], ["O", "4g", 0.2022, 0.4027, 0], ["O", "4h", 0.0105, 0.732, 0.5]], "relaxed_in": "r²SCAN", "starting_structure": "a calculated one from the Materials Project", "slab": {"atoms": 72, "thickness_A": 11.0, "surface_cell": {"a": 7.39, "b": 11.51, "gamma": 71.3}}}, "values": {"surface_energy_J_per_m2": 1.18, "work_function_eV": 6.01, "tensile_surface_stress_averaged_over_directions_N_per_m": 0.2, "outer_atoms_move_out_from_slab_middle_A": {"O": {"least": -0.37, "greatest": -0.12}}}, "ground_state": {"method": "r²SCAN", "program": "dft", "energy_above_hull_meV_per_atom": 55, "magnetic_order": "none"}, "notes_on_the_results": {"notes": ["The remaining notes are on the crystal's structure and ground state.", "Learned potentials relaxed some other structures of this formula and put them higher, and DFT didn't calculate them, so one may still be lower.", "By the formula's charges, there are holes on its Cu or its anions, which r²SCAN may spread too far. So the real crystal may have moments or a gap, as most other salts with such holes do in our calculations."]}, "run_times": {"this_property": ["The learned potential PET-OMat, first guess at the structure, which DFT may not use (18 atoms): 7 s on 4 vCPUs (AMD EPYC).", "The learned potential PET-OMat, screening and relaxations of candidate slabs, 3 runs (at most 112 atoms): from 84 s (1 face) to 5.1 min (12 faces) on 16 vCPUs, summing to 8.9 min.", "r²SCAN relaxation in a fixed cell, 4 runs (cell with vacuum): from 24 s (18 atoms, 70 k-points, 5 steps) to 88 s (72 atoms, 25 k-points, 6 steps) on 16 vCPUs (AMD EPYC), summing to 3.2 min.", "r²SCAN single point, 8 runs: from 25 s (18 atoms, 900 k-points) to 2.0 min (72 atoms, 64 k-points, cell with vacuum) on 16 vCPUs (AMD EPYC), summing to 6.5 min.", "Together these used 5.0 vCPU-hours.", "These runs were for 4 cuts of its faces together."]}}